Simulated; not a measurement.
{"formula": "YRhIr2B", "space_group": "P4/mmm", "property": "optical response and colour of a metal", "method": {"name": "r²SCAN", "program": "dft", "known_error": "In our tests on 21 metals, its reflectance near 633 nm missed the measured one by 4 percentage points in the median, but by 19 to 28 in copper, TiN and AuAl₂, and in an earlier test by 38 in VN."}, "notes": ["The spectrum is that of independent particles, without local fields or spin–orbit coupling. The free electrons' damping isn't calculated, but taken as 0.1 eV. The transitions between bands are smeared by 0.1 eV, and their lifetimes, which would smooth peaks and dips, are left out.", "A reflectance is a flat surface's at normal incidence, and the colour is that of its mirror reflection in daylight. They and ε are means over polarisations. The film is free-standing and has that mean ε, and the sunlight is AM1.5G. The sphere is far smaller than the wavelength, and a value for a range is a mean over photon energy.", "The lowest plasmon is taken as the first energy at which ε₁ rises through zero with an ε₂ under 2, or under 5 if that zero is sharp. The strongest peak of energy loss can lie far higher. Over 8 eV ε₁ often grazes zero, so the plasmon can be many eV wide, and another zero could have counted. Its energy hasn't been tested against measurement."], "structure": {"cell": {"a": 4.178, "c": 4.22}, "sites": [["Y", "1a", 0, 0, 0], ["Rh", "1c", 0.5, 0.5, 0], ["Ir", "2e", 0, 0.5, 0.5], ["B", "1d", 0.5, 0.5, 0.5]], "relaxed_in": "r²SCAN", "starting_structure": "a calculated one from the Alexandria database"}, "values": {"unscreened_plasma_energy_of_free_electrons_eV": 3.91, "polarisation_of_plasmon_and_onset": "none, as they are those of the mean ε", "lowest_plasmon_eV": 14.04, "interband_onset_eV": null, "reflectance_percent": {"450 nm": 54, "550 nm": 50, "633 nm": 52, "650 nm": 52}, "permittivity_at_633_nm": {"ε1": 8.7, "ε2": 24}, "interband_ε2": {"0.5 eV": 20, "0.75 eV": 21, "1 eV": 16, "1.25 eV": 19, "1.5 eV": 16, "2 eV": 23, "3 eV": 21, "5 eV": 11}, "colour_CIELAB": {"L*": 76, "a*": 2, "b*": -3, "C*": 4}, "sunlight_absorbed_by_an_opaque_piece_percent": 49, "daylight_through_a_10_nm_film_percent": 21, "width_of_hyperbolic_range_eV": 0.0, "absorption_of_a_small_sphere_in_water_um2_per_um3": {"400 to 700 nm": 10, "700 to 1350 nm": 4.5}, "mean_interband_ε2_from_800_to_2500_nm": 18}, "ground_state": {"method": "r²SCAN", "program": "dft", "energy_above_hull_meV_per_atom": 10, "magnetic_order": "none"}, "notes_on_the_results": {"notes": ["The free electrons' plasma energy is 3.91 eV (3.9 across c and 4.0 along c). The mean ε₁ first rises through zero at 0.74 eV, but with an ε₂ of 24 that is too damped to count as a plasmon. The lowest zero that is sharp, or has little loss, is the plasmon at 14.04 eV.", "Up to 8 eV, the mean ε₂ of the transitions between bands has local peaks of 25 at 1.9 eV and 22 at 2.7 eV. It is already over 1 at 0.3 eV, the lowest energy that is looked at, so no onset is given. A clear window, in which it stays under 1 just above the plasmon, is looked for only where the plasmon lies under 5 eV.", "At 633 nm, by axis, ε is 12 + 19i across c and 1.7 + 33i along c. Depending on the polarisation, it reflects 48% across c and 61% along c, a contrast of 13 points.", "Between 0.5 and 5 eV, a small sphere of it in water absorbs with its most prominent peak at 1.38 eV, where its cross-section for each volume is 5.2 μm² per μm³ and ε is 8.3 + 16i for the polarisation that absorbs most. By 5 eV that cross-section has risen further, to 41. The sphere's plasmon needs ε₁ near −3.5 and a small ε₂.", "From 2.04 eV to 3.05 eV, ε₁ is negative for one polarisation and positive for another, and that is the widest of several such stretches. But to count as hyperbolic it has to be larger in size than ε₂ in both, and no such range is 0.05 eV wide. Within that stretch it comes nearest at 2.88 eV, where ε is 5.7 + 25i across c and −2.9 + 14i along c."]}, "run_times": {"this_property": ["r²SCAN single point with independent-particle optics (5 atoms, 810 k-points, 405-point k-mesh for the optics, 77 bands, k·p interpolation between the k-points): 32 s on 4 vCPUs (AMD EPYC)."]}}